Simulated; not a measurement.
{"formula": "FeAm4OS6", "space_group": "P6_3mc", "property": "magnetic ground state among collinear orders", "method": {"name": "r²SCAN", "program": "dft", "known_error": "On compounds of Ce, Yb and the actinides in our tests, it told rightly whether a magnet has a net moment or is an antiferromagnet in 29 of 41, and gave moments to 30 of 43 that have no magnetic order."}, "notes": ["The moments are spins alone, and a site's is that within a sphere whose radius is about 0.4 of its atom's shortest bond.", "A label such as Am1 counts that element's sites, in the structure's order.", "The values with spin–orbit coupling rest on a further run, with no atom moved and the spins started along c. All the others leave it out.", "The polarisation is averaged over about 0.1 eV.", "Nearly all the compounds of Am from which the hull is built are copies of like elements' compounds, so a missing competing phase is likelier than usual.", "A partly filled 5f shell has several states in r²SCAN, and a calculation can end in one that is up to 0.1 eV per atom above the lowest, with another gap and another ranking of the magnetic orders. In our tests against measurement, r²SCAN bound trivalent americium too weakly, by about 0.8 eV for each Am atom, and tetravalent by 0.4. So it can make americium divalent where it really isn't.", "The moments on americium are the spins alone, without the orbital moment. In trivalent americium, the usual kind, the orbital moment cancels the spin, so americium may really have no moment.", "The fillings of the 5f orbitals in these states weren't compared, so some of the difference between them may not be a coupling of the spins.", "Without a U, r²SCAN can turn an insulating sulfide or selenide with moments into a metal, as r²SCAN did GaV₄S₈ in our tests, though most such metals had no gap in HSE06 either.", "r²SCAN can give a metal moments that are too large, or that the real one lacks, and can choose the wrong order."], "caution": "Some of these results are doubtful; see the notes after them.", "values": {"magnetic_order": "ferrimagnetic", "kind_of_order_is_decided_in_this_method": true, "net_moment_μB_per_formula_unit": 20.0, "magnetisation_T": 0.95, "site_moments_μB": {"Fe": -3.57, "Am1": 5.58, "Am2": 5.51, "O": -0.12, "S1": -0.22, "S2": -0.16}, "spin_polarisation_at_fermi_level_percent": 100, "whole_band_gap_of_the_insulating_spin_eV": 3.54, "with_spin_orbit": {"sizes_of_spin_moments_μB": {"Fe": 3.52, "Am": 5.3, "S": 0.16}, "net_spin_moment_μB_per_formula_unit": 19.38}, "without_it_on_the_same_k_points": {"sizes_of_spin_moments_μB": {"Fe": 3.57, "Am": 5.52, "S": 0.19}, "net_spin_moment_μB_per_formula_unit": 20.0}, "list_of_orders": [{"order": "the ground state's order (spins opposed in none of the Fe–Fe pairs at 3.32 Å, all of the Am2–Fe pairs at 3.41 Å, none of the Am1–Am2 pairs at 3.80 Å, none of the Am2–Am2 pairs at 5.52 Å, all of the Am2–Fe pairs at 5.54 Å and all of the Am1–Fe pairs at 5.68 Å)", "energy_meV_per_magnetic_atom": -60}, {"order": "spins opposed in none of the Fe–Fe pairs at 3.32 Å, all of the Am2–Fe pairs at 3.41 Å, half of the Am1–Am2 pairs at 3.80 Å, none of the Am2–Am2 pairs at 5.52 Å, all of the Am2–Fe pairs at 5.54 Å and half of the Am1–Fe pairs at 5.68 Å", "energy_meV_per_magnetic_atom": -34}, {"order": "spins opposed in none of the Fe–Fe pairs at 3.32 Å, 5/6 of the Am2–Fe pairs at 3.41 Å, 1/6 of the Am1–Am2 pairs at 3.80 Å, 1/3 of the Am2–Am2 pairs at 5.52 Å, 5/6 of the Am2–Fe pairs at 5.54 Å and all of the Am1–Fe pairs at 5.68 Å", "energy_meV_per_magnetic_atom": -32}, {"order": "parallel spins", "energy_meV_per_magnetic_atom": 0}]}, "structure": {"cell": {"a": 9.241, "c": 6.609}, "sites": [["Fe", "2a", 0, 0, 0], ["Am", "2b", "1/3", "2/3", 0.2159], ["Am", "6c", 0.1984, 0.8016, 0.6852], ["O", "2b", "1/3", "2/3", 0.5659], ["S", "6c", 0.1207, 0.8793, 0.2887], ["S", "6c", 0.4706, 0.5294, 0.9646]], "relaxed_in": "r²SCAN", "starting_structure": "a guess, made by putting other elements into another crystal's structure, with its cell estimated from like compounds, by learned potentials and a fit to DFT's volumes"}, "ground_state": {"method": "r²SCAN", "program": "dft", "energy_above_hull_meV_per_atom": 77}, "notes_on_the_results": {"notes": ["By their coarse meshes of k-points, the list's energies can be several meV off.", "Spins are parallel out to 3.30 Å, and opposed in all of the Am2–Fe pairs at 3.40 Å and in none of the Am2–Am2 pairs at 3.74 Å. The pairs that S bridges at over 140° are Am–S–Am at 5.50 to 6.28 Å (149 to 171°), all parallel; and Am–S–Fe at 5.53 Å (160°) and 5.66 Å (152°), all opposed.", "This is the lowest state found from 81 collinear starts. The list's distances and energies, per Fe or Am atom, are from rougher runs with fewer k-points, on the structure relaxed from parallel spins. With the two compared states relaxed and with the full k-points, this state lies 62 meV per Fe or Am atom below parallel spins. The list leaves out further states, from −26 up.", "It is a half-metal, with its gap in the minority spin. r²SCAN puts the filled 5f levels of americium too high and the empty ones too low, which can close a gap, and then makes its magnetic order and spin polarisation unreliable.", "Spin–orbit coupling takes the ground state's density of states at the Fermi level from 0.90 to 1.10 per eV per atom. So large a change may come from a sharp peak, and is then unreliable."]}}